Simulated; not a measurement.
{"step": "MoO2Br2* + BH2* → MoO2Br* + BH2Br*", "face": "Mo(321)", "about": "Part of a network of reactions for the thermal atomic layer deposition of Mo on itself. The slab was cut from the crystal at rev-vdW-DF2's lattice (a = 3.149 Å), and is 8.2 Å thick, with its lowest 45% of atoms held. It has narrow (110) terraces, between close-packed steps. In rev-vdW-DF2's tests of this slab with Cl, CO and an adatom, a finer k-mesh than the energies' moved an energy of adsorption by up to 0.02 eV (0.9%), a wider cell (where the site was the same) by 0.010 eV (0.5%), and more held layers by 0.007 eV (0.4%), where the percentages are of those energies' mean size.", "method": "Plane-wave PAW DFT in our DFT code. rev-vdW-DF2 made the structures and vibrations, from starts that learned potentials proposed, and r²SCAN+rVV10, optB88-vdW and RPBE are single points on those structures. optB88-vdW is close kin to rev-vdW-DF2, so their agreement shows little, and RPBE has no dispersion, so it binds large fragments too weakly. A star marks what is adsorbed. Each fragment is alone in its cell on a clean face, where a film that grows is crowded and rough. Energies are electronic, with no zero-point energy unless they say so. The slab is Mo66, with its lowest 30 atoms held, in a cell of 1.11 nm² by 25 Å, with a dipole correction. Its k-mesh is 2×2 shifted for structures and 3×3 for energies, which are extrapolated from a Gaussian smearing of 0.2 eV. Each energy had a search for lower electronic states. rev-vdW-DF2's also tested for a magnet, and the other methods have spin only where it found one. Reactants and products are each at their lowest found, and apart, from runs that aren't among those timed here. For a metal complex that any cycle doses, a whole silane, H2, O2, O3 and N2O, that is only among the forms in which it lands from the gas.", "search": "The learned potential PET-MAD began 36 scans and 80 guesses with the bonds half made, and refined the lowest.", "known_errors": ["Against 9 binding energies of H, O and small molecules on Ru, Rh and Ir, derived from measurements, the mean absolute error was 0.33 eV (29% of the mean size) in rev-vdW-DF2, 0.49 (43%) in r²SCAN+rVV10, 0.33 (29%) in optB88-vdW and 0.29 (25%) in RPBE. In rev-vdW-DF2, all of them were too strong. RPBE's error is mostly that of NH₃ and two alkanes, which it binds too weakly or not at all. In rev-vdW-DF2, 7 differences between them of over 0.2 eV (0.61 on average) were 25% off, and 100% had the right sign. So rev-vdW-DF2 missed our pass mark (0.2 eV and 25%, with differences under 50% off and 85% right in sign). Trends between faces are barely tested. No measured case had a halogen, a precursor or a large ligand, or was on Mo or a compound.", "In all 26 whole reactions that were checked against tabulated enthalpies (of metal halides, carbonyls and RuO₄), all four methods put the way from the gaseous precursor to the film too far uphill, by a mean 1.6 to 1.9 eV a molecule (47% to 57% of the mean size). Their spread doesn't show this error, and how it's shared among the steps is unknown.", "A random 162 steps were searched again on PET-MAD alone, about three times as hard and from another seed. In rev-vdW-DF2 its top was over 0.1 eV lower (about 14% of a typical barrier) in 24, and that much higher in 11. Only 10 of the lower ones were converged saddles that lead to the products, and those were at most 0.5 eV lower.", "As a test of the program alone, VASP made r²SCAN+rVV10 single points on the same structures for 1099 steps of smaller fragments without spin. Its barriers differed from our DFT code's by a mean 0.004 eV (0.6% of their mean size), and by at most 0.03."], "outcome": "Its barrier is unknown, which doesn't show that the step is slow. The search with the potential found no path from these reactants to these products.", "reaction_energy_eV": {"rev-vdW-DF2": 0.9, "r²SCAN+rVV10": 1.09, "optB88-vdW": 0.88, "RPBE": 1.01, "range": "0.21 eV, 22% of their mean size (0.21 eV without RPBE)", "signs": "agree"}, "run_times": ["a search for a fragment's poses with the learned potential PET-MAD (71 atoms): 907 s on 16 vCPUs (Intel Xeon).", "a search for a step's saddles with the learned potential PET-MAD (74 atoms): 1,804 s on 16 vCPUs (AMD EPYC)."]}